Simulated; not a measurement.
{"material": "amorphous Si₆₉B₃₁ oxynitride with 45% N", "nominal_atomic_percent": {"B": 12.37, "N": 27.04, "O": 33.05, "Si": 27.53}, "how_its_cells_were_made": "The learned potential PET-MAD-S 1.6 cooled 6 melts of about 101 atoms (starting temperature 3800 to 4300 K) at 100 to 120 K/ps, with its pressure corrected to DFT's, to 45% of their starting temperature, and then to 300 K in a few ps. VASP, in r²SCAN+rVV10 without spin, then relaxed each glass's atoms and volume at 0 K. Springs kept the hot anions from pairing. So fast a quench leaves more disorder than a real glass has, and the composition may really crystallise or unmix.", "caution": "Some of these results are doubtful; see the notes after them.", "cell": "Number 2 of 6. One cell's values scatter about the glass's.", "atoms_in_the_cell": {"B": 12, "N": 28, "O": 34, "Si": 29}, "structure": {"method": "A learned potential's quench, last relaxed in r²SCAN+rVV10 by our DFT code.", "cubic_cell_side_angstrom": 10.895, "positions_angstrom": {"B": [[7.71, 1.52, 4.06], [4.16, 0.7, 0.83], [3.87, 3.78, 3.53], [6.3, 8.95, 9.83], [4.2, 1.05, 9.39], [5.2, 9.35, 5.6], [6.71, 9.36, 1.35], [8.92, 7.59, 5.81], [4.84, 6.91, 5.96], [9.82, 10.26, 6.78], [10.88, 2.2, 1.26], [9.95, 8.17, 3.72]], "N": [[3.35, 8.26, 0.47], [4.86, 4.23, 7.47], [0.13, 0.88, 1.66], [6.07, 6.39, 6.19], [9.96, 0.12, 5.53], [5.68, 9.51, 6.98], [2.9, 8.9, 7.51], [6.8, 1.07, 6.75], [10.14, 9.47, 3.09], [7.0, 10.13, 9.3], [9.24, 6.75, 6.72], [6.35, 8.49, 0.3], [8.91, 8.46, 4.74], [4.78, 3.65, 2.35], [1.19, 9.08, 1.29], [1.35, 9.77, 9.54], [10.89, 9.8, 7.57], [6.32, 2.0, 4.15], [5.11, 4.03, 10.24], [5.24, 10.48, 4.76], [4.55, 8.13, 5.21], [4.73, 0.8, 2.16], [2.42, 7.01, 3.15], [3.31, 9.35, 3.16], [3.48, 6.3, 6.37], [5.16, 8.17, 9.27], [1.17, 6.7, 7.85], [3.66, 2.15, 8.64]], "O": [[7.3, 3.91, 6.46], [6.98, 5.34, 8.68], [7.11, 2.75, 8.76], [2.51, 3.42, 6.32], [7.68, 10.29, 1.09], [2.95, 4.66, 0.88], [0.7, 5.09, 2.21], [8.41, 1.4, 10.53], [7.92, 0.18, 3.78], [5.99, 9.31, 2.51], [1.16, 5.1, 4.75], [2.59, 3.2, 3.63], [7.79, 4.01, 0.01], [10.04, 7.71, 9.17], [5.03, 6.18, 0.81], [2.0, 0.68, 7.14], [8.54, 9.92, 7.2], [4.78, 1.26, 10.63], [8.78, 2.29, 4.42], [1.0, 2.97, 0.69], [0.96, 5.58, 10.57], [4.2, 1.65, 5.94], [10.51, 5.03, 8.53], [9.67, 2.89, 1.4], [2.56, 4.52, 8.88], [7.09, 2.24, 1.72], [10.56, 6.99, 3.58], [0.38, 2.54, 5.15], [9.61, 10.05, 10.18], [2.99, 0.05, 0.55], [4.08, 10.68, 8.87], [1.76, 8.09, 5.4], [9.26, 2.26, 7.01], [4.32, 4.39, 4.66]], "Si": [[2.29, 7.43, 6.84], [10.3, 6.59, 7.97], [4.88, 7.63, 0.04], [7.64, 2.53, 7.24], [3.09, 1.86, 7.06], [2.56, 8.29, 2.0], [4.79, 10.24, 3.12], [8.16, 10.71, 10.48], [1.57, 3.54, 4.86], [4.54, 4.61, 0.89], [1.35, 4.54, 0.85], [9.85, 1.83, 5.55], [1.19, 5.38, 8.98], [5.71, 2.2, 2.55], [1.68, 10.1, 7.86], [3.05, 8.14, 4.36], [6.77, 4.07, 9.67], [1.0, 6.09, 3.43], [4.04, 3.81, 8.91], [8.27, 2.62, 0.7], [10.6, 9.23, 9.2], [7.02, 10.41, 7.56], [9.13, 10.15, 4.31], [3.86, 4.69, 6.2], [0.18, 10.23, 1.95], [4.44, 9.22, 8.15], [5.65, 1.09, 5.44], [2.27, 9.59, 0.03], [6.4, 5.1, 7.15]]}}, "density": {"method": "The volume that VASP's r²SCAN+rVV10 gave after the learned potential's quench.", "known_error": "It was 4% from the measured density (root mean square) in 45 oxide glasses and dense films.", "g_per_cm3": 2.41}, "thermal_conductivity": {"method": "Calculated by the harmonic theory of Allen and Feldman, in r²SCAN+rVV10 without spin, by our plane-wave PAW DFT code. That relaxed the cell's atoms again at its volume, to 0.003 eV/Å, and found its force constants by perturbation theory, at 500 eV and Γ. They were interpolated to 4×4×4 wavevectors, with the long-ranged forces of the Born charges. A mode's diffusivity sums its couplings to the others by the heat flux, and we gave that sum's delta function a Gaussian's standard deviation of 1.8 meV, which is four spacings of the lower half of the modes. The modes have Bose–Einstein statistics, and the structure is frozen at every temperature. Anharmonicity, the long free paths of sound waves, any electrons' heat and a film's interfaces are left out.", "known_error": "It usually reads low, and it failed its check on films. For about 55 bulk oxide glasses at room temperature, it gave a median 0.8 of the measured value, and 0.65 to 1.1 for eight in ten. About a quarter of those were measured as diffusivities, which we multiplied by our own heat capacities. For 19 oxide and nitride films the median was 0.8 too, but that range was 0.5 to 1.6, and it predicted the changes between one laboratory's films no better than assuming none. In–Zn and In–Ga–Zn oxides read 0.45 to 0.75, and no oxide of Hf or Zr could be checked. Other temperatures are nearly unchecked, and the cold values can be much lower still, as Si₃N₄'s was at 100 K.", "at_300_k_w_per_m_k": 0.945, "along_x_y_and_z_at_300_k_w_per_m_k": [0.886, 0.915, 1.03], "by_temperature_w_per_m_k": {"100 K": 0.392, "150 K": 0.589, "200 K": 0.74, "250 K": 0.855, "300 K": 0.945, "400 K": 1.07, "500 K": 1.15, "600 K": 1.2}}, "dielectric_response": {"method": "Perturbation theory in r²SCAN+rVV10 by our DFT code, on a shifted 2×2×2 mesh, with the ions' part from the harmonic modes at Γ. One soft mode can dominate that part in a cell.", "known_error": "These weren't themselves checked against measurements. In 356 oxide cells both constants were a median 2% above those of a method in VASP, whose static constant erred by about 25% against measured oxides. That one was 1.6 to 1.8 times too high for five of nine films with much La or Zr, and only 0.4 to 0.6 of the four highest measured constants, those of Nb₂O₅, SrTa₂O₆, LaLuO₃ and a bismuth borate.", "electronic_dielectric_constant": 2.82, "static_dielectric_constant": 5.26, "mean_born_charges_e": {"B": 2.08, "N": -2.07, "O": -1.77, "Si": 3.21}}, "notes_on_the_results": {"caution": ["In this cell, as last relaxed in r²SCAN+rVV10 by our DFT code, boron has only two neighbours within 2 Å at 1 of 12 sites. The learned potential's fast quench often leaves such atoms, which a real glass needn't have. In r²SCAN+rVV10, cells with them typically have a harmonic mode at 1,800 to 2,100 cm⁻¹, which cells without them lack."]}, "run_times": ["r²SCAN+rVV10 relaxation, perturbation theory with a field and Allen–Feldman sums in our DFT code (103 atoms): 408 s on 16 vCPUs (AMD EPYC)."]}